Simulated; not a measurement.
{"series": "recombinative desorption, as the reaction changes (crystal: Si₀.₅Ge₀.₅; face: (001)-2×1; cover of the other sites: H; site: the two atoms of one dimer; strain: that of growth on Si)", "what_changes": "the reaction", "about": "These values are gathered from the members' own records, and the series may have further members that aren't given here. A pair of members is compared in the methods that have both. The methods disagree on it if two put it in opposite orders, each by more than any stated margin, and it's otherwise too close to tell if one is within that margin. Signs are counted likewise. A percentage is null where the mean size is within the margin. Agreement between methods doesn't show that they're right.", "quantities": [{"quantity": "the largest rise on the whole way from the reactants to the products, any desorption included, in eV", "methods_and_checks": ["Plane-wave PAW DFT on slabs in the DFT code, with no zero-point terms. A learned potential proposed the structures, r²SCAN+rVV10 converged them, and any other method is a single point on those. This sort of step missed our check against measurements. Against 6 measured barriers to the desorption of H₂ from Si, Ge and diamond, and of HCl and HBr from Ge, with zero-point terms added and the lowest of our mechanisms for each, r²SCAN+rVV10 was off by 0.33 eV on average (15% of their mean size), and too high in 4. On the same structures the error was 0.34 eV (15%) in HSE06-D3(BJ), 0.43 eV (19%) in rev-vdW-DF2, 0.49 eV (21%) in RPBE. Of 8 differences over 0.3 eV between those cases, r²SCAN+rVV10 had the right sign in 8, and was off by 0.63 eV (39%) on average. Most of the references rest on desorption peaks with an assumed prefactor, and are uncertain by about 15%. The largest misses, on diamond, are each for one mechanism. RPBE has no dispersion term, so can put a state that dispersion binds, as it does a large adsorbed molecule, far too high. The methods' agreement is therefore also counted without it. A value “on a cluster” is a hybrid's on the slab, corrected to the named method on a cluster that is cut from it, and so isn't independent of that hybrid's."], "members": [{"member": "Cl* + H* → HCl(g), at the two atoms of one dimer (Si–Cl and Si–H)", "note": "No saddle was found.", "r²SCAN+rVV10": 3.02, "HSE06-D3(BJ)": 2.97, "rev-vdW-DF2": 2.71, "RPBE": 2.39, "ωB97M-V on a cluster": 3.08}, {"member": "H* + H* → H₂(g), at the two atoms of one dimer (Si–H and Si–H)", "r²SCAN+rVV10": 2.67, "CCSD(T) on a cluster": 2.93, "HSE06-D3(BJ)": 2.64, "rev-vdW-DF2": 2.48, "RPBE": 2.49, "ωB97M-V": 2.93}], "agreement": {"margin": 0.03, "all methods but RPBE and ωB97M-V on a cluster and CCSD(T) on a cluster": {"on_each_member's_sign": {"agree": 2, "disagree": 0}, "on_each_pair's_order": {"agree": 1, "disagree": 0}}, "all methods": {"on_each_member's_sign": {"agree": 2, "disagree": 0}, "on_each_pair's_order": {"agree": 0, "disagree": 1}}, "HSE06-D3(BJ) against r²SCAN+rVV10": {"on_each_member's_sign": {"agree": 2, "disagree": 0}, "on_each_pair's_order": {"agree": 1, "disagree": 0}, "mean_difference": -0.04, "mean_absolute_difference_as_percent_of_the_mean_size": 1.4, "mean_absolute_difference_in_changes_between_members_as_percent_of_their_mean_size": 5.7}, "rev-vdW-DF2 against r²SCAN+rVV10": {"on_each_member's_sign": {"agree": 2, "disagree": 0}, "on_each_pair's_order": {"agree": 1, "disagree": 0}, "mean_difference": -0.25, "mean_absolute_difference_as_percent_of_the_mean_size": 8.8, "mean_absolute_difference_in_changes_between_members_as_percent_of_their_mean_size": 34.3}, "RPBE against r²SCAN+rVV10": {"on_each_member's_sign": {"agree": 2, "disagree": 0}, "on_each_pair's_order": {"agree": 0, "disagree": 1}, "mean_difference": -0.405, "mean_absolute_difference_as_percent_of_the_mean_size": 14.2, "mean_absolute_difference_in_changes_between_members_as_percent_of_their_mean_size": 128.6}}}, {"quantity": "the reaction energy, in eV", "methods_and_checks": ["Plane-wave PAW DFT on slabs in the DFT code, with no zero-point terms. A learned potential proposed the structures, r²SCAN+rVV10 converged them, and any other method is a single point on those. This sort of step missed our check against measurements. Against 6 measured barriers to the desorption of H₂ from Si, Ge and diamond, and of HCl and HBr from Ge, with zero-point terms added and the lowest of our mechanisms for each, r²SCAN+rVV10 was off by 0.33 eV on average (15% of their mean size), and too high in 4. On the same structures the error was 0.34 eV (15%) in HSE06-D3(BJ), 0.43 eV (19%) in rev-vdW-DF2, 0.49 eV (21%) in RPBE. Of 8 differences over 0.3 eV between those cases, r²SCAN+rVV10 had the right sign in 8, and was off by 0.63 eV (39%) on average. Most of the references rest on desorption peaks with an assumed prefactor, and are uncertain by about 15%. The largest misses, on diamond, are each for one mechanism. RPBE has no dispersion term, so can put a state that dispersion binds, as it does a large adsorbed molecule, far too high. The methods' agreement is therefore also counted without it. A value “on a cluster” is a hybrid's on the slab, corrected to the named method on a cluster that is cut from it, and so isn't independent of that hybrid's."], "members": [{"member": "Cl* + H* → HCl(g), at the two atoms of one dimer (Si–Cl and Si–H)", "r²SCAN+rVV10": 3.02, "HSE06-D3(BJ)": 2.97, "rev-vdW-DF2": 2.71, "RPBE": 2.39, "ωB97M-V on a cluster": 3.08}, {"member": "H* + H* → H₂(g), at the two atoms of one dimer (Si–H and Si–H)", "r²SCAN+rVV10": 2.17, "CCSD(T) on a cluster": 2.23, "HSE06-D3(BJ)": 2.14, "rev-vdW-DF2": 1.86, "RPBE": 1.73, "ωB97M-V": 2.33}], "agreement": {"margin": 0.03, "all methods but RPBE and ωB97M-V on a cluster and CCSD(T) on a cluster": {"on_each_member's_sign": {"agree": 2, "disagree": 0}, "on_each_pair's_order": {"agree": 1, "disagree": 0}}, "all methods": {"on_each_member's_sign": {"agree": 2, "disagree": 0}, "on_each_pair's_order": {"agree": 1, "disagree": 0}}, "HSE06-D3(BJ) against r²SCAN+rVV10": {"on_each_member's_sign": {"agree": 2, "disagree": 0}, "on_each_pair's_order": {"agree": 1, "disagree": 0}, "mean_difference": -0.04, "mean_absolute_difference_as_percent_of_the_mean_size": 1.5, "mean_absolute_difference_in_changes_between_members_as_percent_of_their_mean_size": 2.4}, "rev-vdW-DF2 against r²SCAN+rVV10": {"on_each_member's_sign": {"agree": 2, "disagree": 0}, "on_each_pair's_order": {"agree": 1, "disagree": 0}, "mean_difference": -0.31, "mean_absolute_difference_as_percent_of_the_mean_size": 11.9, "mean_absolute_difference_in_changes_between_members_as_percent_of_their_mean_size": 0.0}, "RPBE against r²SCAN+rVV10": {"on_each_member's_sign": {"agree": 2, "disagree": 0}, "on_each_pair's_order": {"agree": 1, "disagree": 0}, "mean_difference": -0.535, "mean_absolute_difference_as_percent_of_the_mean_size": 20.6, "mean_absolute_difference_in_changes_between_members_as_percent_of_their_mean_size": 22.4}}}]}